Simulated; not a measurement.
{"formula": "MnInPaO6", "space_group": "P312", "property": "refractive index and optical absorption", "method": {"name": "r²SCAN+U by independent particles, moved to HSE06's gap, without excitons, local fields, phonons or spin–orbit coupling", "program": "dft", "known_error": "We have no test on magnets, and in our tests on 54 other crystals with direct gaps over 1.2 eV, it missed the refractive index measured below the gap by 3% on average."}, "notes": ["In a magnet one shift for all transitions is crude, and those within an ion's own shell, which colour many such crystals, are missing. If p, d or f levels of Pa form a band edge, spin–orbit coupling mixes them, which can brighten a weak or forbidden transition, though not one that parity forbids. r²SCAN+U misplaces the f levels of Pa, so the transitions from or to them are unreliable.", "Spin–orbit coupling, which is left out, narrows the band gap by an estimated 0.14 eV, and may move the onsets by as much.", "The onsets share the error of HSE06's gap. In our tests on 44 magnetic insulators of 3d metals, HSE06 missed the measured gap, mostly an edge of absorption, by 0.7 eV on average, and was usually too wide.", "The remaining notes are on the crystal's structure and ground state.", "Few compounds of Pa have been made, so a missing competing phase is likelier than usual.", "In our tests on oxides, the gap in r²SCAN with a U missed measured ones by 0.5 eV on average, and was about as often too wide as too narrow.", "With spin–orbit coupling a gap in r²SCAN+U is usually too narrow, so it needn't be nearer the real one than the gap without.", "r²SCAN+U can choose the wrong magnetic order, or give one to a crystal that really has none."], "structure": {"cell": {"a": 5.189, "c": 4.745}, "sites": [["Mn", "1a", 0, 0, 0], ["In", "1c", "1/3", "2/3", 0], ["Pa", "1f", "2/3", "1/3", 0.5], ["O", "6l", 0.3067, 0.0069, 0.7691]], "relaxed_in": "r²SCAN+U (U = 1.7 eV on Mn)", "starting_structure": "a calculated one from the Alexandria database"}, "values": {"refractive_index_at_long_wavelengths": 2.27, "electronic_permittivity": 5.14, "refractive_index_at_589_nm": 2.37, "refractive_index_at_589_nm_by_polarisation": {"across c": 2.37, "along c": 2.36}, "birefringence_at_long_wavelengths": 0.01, "birefringence_at_589_nm": 0.009, "abbe_number": 17, "onset_of_direct_absorption_at_1_per_μm_eV": 3.64, "onset_above_band_gap_eV": 0.12, "onset_of_direct_absorption_at_10_per_μm_eV": 3.9, "direct_absorption_at_589_nm_per_μm": 0, "efficiency_of_an_ideal_solar_cell_0.5_μm_thick_by_direct_absorption_percent": 0.7}, "ground_state": {"method": "r²SCAN+U", "program": "dft", "energy_above_hull_meV_per_atom": 69, "magnetic_order": "antiferromagnetic"}, "notes_on_the_results": {"notes": ["Every transition is moved up by 1.16 eV, which makes the least direct gap 3.64 eV, as in HSE06. The band gap in HSE06 is 3.51 eV, and without phonons nothing is absorbed between the two.", "The transition across r²SCAN+U's least direct gap is weak: its Kane energy 2|p|²/m is 0.07 eV, as a mean over polarisations (0.09 across c and 0.02 along c). That is summed over the 2 transitions within about 0.03 eV of the lowest. The first transition at that point whose mean Kane energy is 1 eV or more lies 2.91 eV higher.", "The polarisations' onsets lie close together: their spread, from where one reaches 1 per μm to where all do, is 0.03 eV.", "Up to 11 eV, the mean ε₂, smoothed by 0.1 eV, has peaks of 2.7 at 4.1 eV, 6.6 at 5.6 eV, 5.8 at 6.4 eV and 4.0 at 9.4 eV."]}, "run_times": {"this_property": ["HSE06 single point with band energies (18 atoms, 48 k-points, bands at 6 k-points, spin-polarised): 7.0 min on 16 vCPUs (Intel Xeon).", "r²SCAN+U single point with independent-particle optics, 2 runs (18 atoms, 196 k-points, spin-polarised): 27 s (1 k-point for the optics, 60 empty bands) and 7.5 min (84 empty bands, k·p interpolation between the k-points) on 16 vCPUs (Intel Xeon).", "Together these used 4.0 vCPU-hours."]}}